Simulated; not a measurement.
{"film": "Ru", "face": "Ru(0001)", "precursor": "Ru(dmpd)2", "co_reactants": ["HI", "H2"], "abbreviations": {"dmpd": "2,4-dimethylpentadienyl, C7H11", "Hdmpd": "2,4-dimethyl-1,3-pentadiene, C7H12"}, "about": "A calculated cycle of thermal atomic layer deposition (ALD), in growth on one face of the film itself, so it says nothing of nucleation on another material. Its values are calculated, and use a measurement only where they say so. The precursor and the process may never have been tried, and volatility wasn't calculated. * marks an adsorbed species, (g) a gas and (s) a solid. Formulas show which atoms are joined, and no multiple bonds.", "caveat": "In rev-vdW-DF2's tests of this slab with Cl, CO and an adatom, a finer k-mesh than the energies' moved an energy of adsorption by up to 0.01 eV (0.5%), a wider cell (where the site was the same) by 0.01 eV (0.6%), and more held layers by 0.07 eV (3.3%), where the percentages are of those energies' mean size.", "series": ["Thermal ALD on Ru(0001) with HI and then H2, in which the metal's precursor changes", "Thermal ALD on Ru(0001) from Ru(dmpd)2, in which the co-reactant changes", "Thermal ALD from Ru(dmpd)2 and HI and then H2, in which the film or its face changes"], "conditions": "Ru(dmpd)2 at 10 Pa for 2 s, then HI at 100 Pa for 10 s, then H2 at 100 Pa for 10 s, each followed by 5 s in vacuum.", "method": {"slab": "The slab was cut from the crystal at rev-vdW-DF2's lattice (a = 2.711, c = 4.276 Å), and is 6.4 Å thick, with its lowest 50% of atoms held.", "dft": "Plane-wave PAW DFT in our DFT code. Each adsorbed fragment and each step was calculated alone on a slab about 11 to 14 Å wide. Learned potentials proposed poses and paths, and rev-vdW-DF2 gave the structures and the adsorbates' harmonic vibrations. r²SCAN+rVV10, optB88-vdW and RPBE are single points on those. optB88-vdW is close kin to rev-vdW-DF2, so their agreement shows little. RPBE has no dispersion, and can leave a molecule unbound on those structures, which acts as a false barrier to its landing, so its kinetics means little for bulky precursors.", "network": "The steps were listed by rule: the loss of each ligand, the scissions of small fragments, chosen transfers of H and of ligands, and the ways to volatile products. A step outside that list may be faster. A metal complex or silane that any of our cycles doses is taken only in the pose in which it lands, even where a step makes it on the face. Some have a form that is lower by 0.2 to about 2 eV, so such a step can be far too slow. A larger ligand breaks down only by the one or two routes that a rough search with the learned potential PET-MAD found easiest, and takes H in one order. That choice matters: for one Ru precursor, adding other cycles' carbon fragments cut the growth 7 to 600 times, and the precursor's own deposition thousands of times.", "rates": "Harmonic transition-state theory, on the adsorbates' own modes less a saddle's lowest, with those under 50 cm⁻¹ raised to that, and ideal gases with their full entropy. There's no tunnelling, and equivalent paths count once. Diffusion and a molecule's landing in its adsorbed state are assumed to have no barrier. An atom joins or leaves a solid, with no barrier, as a bare adatom. On a flat face a lone one usually lies well above the solid, so the last ligand may leave more easily at a real step or island. A metal atom can also do so with one of the face's O, as at a kink, and in a further run with one halogen. Either can give etching, which may or may not be real. Where DFT's layers of a compound film's own elements, or of Al or Zn, gather into islands, atoms also pass straight between those and the solids, which can speed etching as well as growth, though a step's values are a lone adatom's. Other atoms first have to leave theirs.", "simulation": "Our own mean-field rate equations, with 15 sites a nm² and nothing fitted to measurements, ran from the clean face for up to 100 cycles. Residues can go on building up for thousands, so even a growth that isn't marked as still changing may later fall, or stop. By-products never return, one with a metal, Si or B but no C or H leaves no faster than its vapour pressure in that functional allows (where it isn't also a reactant, and the calculated solids and 100 Pa of O2 can make it up; RPBE's is often many powers of ten above the others', and can give false etching), and the face keeps its structure. In a cycle, residues stay on top and block the face, and a solid that their chemical potentials favour is only noted. The precursor was also run by itself, on the steps that all its cycles on this face share, and once more with its metal's carbides, nitrides, oxides and phosphides free to grow and one atomic layer of the film within reach. Any carbon of its own can also become graphite, with no barrier, in a third such run, and in no other. In those three its own O, and its N except on a nitride, are crowded as its other fragments are. No other solid has a surface of its own, so the model can miss the growth of an oxide that ends a real window. The cycles ended sooner only where they repeated exactly, or were very slow to integrate. Any others are marked as still changing if their deposit varied by over 5% plus 0.005 atoms a nm² in the last 30, unless they swing. A swing's mean can depend on the time steps. Bare foreign adatoms that are under 1e-20 a site name no solid, unless the face also holds islands of them, or bare carbon chains.", "crowding": "A fragment's binding weakens as in DFT's layers of it, or of one with the same two or more atoms other than H, and steeply beyond the densest, which a small cell can make too sharp for a large ligand. Any other, and NH3, is raised by the layer's spreading pressure times its van der Waals footprint, and if it's volatile by at most its binding. Any attraction in DFT's layers is left out, unless single atoms gather into islands. A gas with a calculated vapour pressure counts as volatile above 1e-4 Pa, a sharp switch that can itself start or stop the growth. Only this cycle's own layers lend their curves, so another cycle on this face may crowd the same fragment differently. A molecule that may lie on top of the layer takes almost no room, so one that evaporates slowly can pile up past a layer. A metal complex's saddle is raised as its reactants are, and any other by the mean of its two sides. There are no hydrogen bonds between unlike species, so NH3 and H2O are hindered too much. In 5678 of our rev-vdW-DF2 calculations of a fragment or a saddle in a layer of another, made after this rule was chosen, the mean rise was 0.52 eV, and 0.80 eV by this rule, whose mean error was 0.50 eV (77% of the rises' mean size). 40% of those layers were of O, CO, Cl or F, and 75% on pure metals. A full layer can jam, since a step's products need their whole size in it, which can give a false lack of growth. Growth can be very sensitive to those sizes: making one residue 7% smaller cut one cycle's a hundredfold, and giving fragments that differ only in H their own sizes, in place of one, moved some onsets by over 200 K, in several functionals alike. The model also assumes that H crowds only H, that bare metal atoms crowd only each other, that a co-reactant's own O, N, halogen, Si, B, Al or Zn species crowd only each other (but for O beside a halide or oxide precursor), and that all the rest crowd each other. In DFT's layers those groups do crowd each other. The assumption stands in for a real layer's defects and for reactions on top of it, so the groups' amounts can add up to more than a real face holds. One further run has a single group. Where a layer was calculated in two cells, and its lone fragment binds more strongly in the wider one than in the narrower, that gain is left out, as is any smaller repulsion."}, "checks_against_measurements": ["This model missed our pass mark against published processes (70% of each outcome right, and temperatures within 50 K, better than guessing their median and 75% in order). So did an earlier version, whose cases guided its changes. It ran at its own doses, on flat faces, and is fitted to no case, but wasn't built blind to any. Growth counted, self-limited or not, at any temperature that the paper tried, unless one foreign solid stayed favoured. The figures are rev-vdW-DF2's. Its new cases are too few for a pass. Of 6 processes that grew the metal, it grew it in 3, but all of those are just old cases with one more dose. In 6 that grew an oxide or a nitride, it grew no metal, but nothing else either. For 7 precursors, its temperatures of decomposition were a mean 219 K from the published ones (42% of the absolute temperature; +162 K with its sign), or 120 K (23%; +40 K) if their carbon can become graphite, against 85 K for guessing their median. Many of the published ones are only upper bounds, and one is disputed. On the old cases, which are no test of the changes, it grew the metal in 19 of the 24 that did (RPBE in 4, and rev-vdW-DF2 in 2 if every adsorbate crowds every other), and wrongly in 3 of the 11 that didn't. It was off by 78 K (16%; +58 K) in 18 lowest reported temperatures of growth, against 47 K for guessing, and by 267 K (50%; +255 K) in 8 of decomposition, or 126 K (24%; +37 K) with graphite, against 86 K. Temperatures outside 50 to 650 °C count as those ends, and without graphite 9 of the 15 precursors didn't decompose below 650 °C. Most of the processes that grew the metal burn the ligands of Ru, Rh or Ir, and none confirms the model's growth from a chloride, or of a silicide or an aluminide.", "Against the tabulated enthalpies of 26 whole reactions of 12 precursors (halides, carbonyls and RuO₄), for each molecule of precursor, the mean absolute error was 1.57 eV (47% of the mean size) in rev-vdW-DF2, 1.59 (47%) in r²SCAN+rVV10, 1.94 (57%) in optB88-vdW and 1.76 (52%) in RPBE. Every one was too far uphill in every method, so the methods' spread doesn't show this error. VASP repeated three of them in all but RPBE, and was a further 0.05 to 0.36 eV uphill (2% to 13% of the error). In rev-vdW-DF2, 93 differences between them of over 0.3 eV (5.1 on average) were 15% off, and 95% had the right sign. So rev-vdW-DF2 missed our pass mark (0.5 eV and 15%). For 3 that burn two precursors' ligands, the mean absolute error was 5.53 eV (8.9% of the mean size) in rev-vdW-DF2, 4.46 (7.1%) in r²SCAN+rVV10, 5.67 (9.1%) in optB88-vdW and 4.88 (7.8%) in RPBE. So rev-vdW-DF2 missed our pass mark (the same).", "Against 15 barriers of small molecules on Ru, Rh, Ir and NiAl, derived from measurements (three are those of functionals that match molecular beams, one of them RPBE), the mean absolute error was 0.41 eV (46% of the mean size) in rev-vdW-DF2, 0.50 (55%) in r²SCAN+rVV10, 0.35 (39%) in optB88-vdW and 0.16 (18%) in RPBE. On average rev-vdW-DF2 put the 7 from the gas 0.56 eV (77%) too low, the 5 splittings on the surface 0.29 eV (31%) too low and the 3 recombinations 0.28 eV (22%) too high. In rev-vdW-DF2, 29 differences between them of over 0.2 eV (0.87 on average) were 58% off, and 86% had the right sign. So rev-vdW-DF2 missed our pass mark (0.2 eV and 25%, with differences under 50% off and 85% right in sign). RPBE met it. Trends between faces are barely tested. No measured case had a halogen, a precursor or a large ligand, or was on Mo or a silicide.", "Against 9 binding energies of H, O and small molecules on Ru, Rh and Ir, derived from measurements, the mean absolute error was 0.33 eV (29% of the mean size) in rev-vdW-DF2, 0.49 (43%) in r²SCAN+rVV10, 0.33 (29%) in optB88-vdW and 0.29 (25%) in RPBE. In rev-vdW-DF2, all of them were too strong. RPBE's error is mostly that of NH₃ and two alkanes, which it binds too weakly or not at all. In rev-vdW-DF2, 7 differences between them of over 0.2 eV (0.61 on average) were 25% off, and 100% had the right sign. So rev-vdW-DF2 missed our pass mark (0.2 eV and 25%, with differences under 50% off and 85% right in sign). Trends between faces are barely tested. No measured case had a halogen, a precursor or a large ligand, or was on Mo or a compound."], "this_network": {"fragments": 53, "steps": {"with a saddle": 62, "with an estimated top": 3, "dropped, since a fragment of theirs falls apart by itself": 1}, "layers": 8}, "how_steps_are_given": "Each functional's list is the reaction energy and the barrier (electronic, in eV), and log10 of the rate constant per second at 200, 300 and 400 °C. All are for the bare face, and count from reactants that lie apart, so crowding changes them. A rate is the constant times each reactant's coverage, and a landing's is for one site at its dose's pressure. The bonds and the prefactor are rev-vdW-DF2's, and the prefactor goes with the electronic barrier at 300 °C. The lists of fastest steps rank only scissions, chosen transfers and desorption, and not additions or most other reverse steps, which may be faster.", "cycle": {"simulation": "rev-vdW-DF2's at 300 °C", "outcome": "self-limited growth, with solid C favoured", "its last cycle's balance for each Ru atom, to two figures, without traces but with side reactions, which an endless supply of gas can make huge": "Ru(dmpd)2(g) + 24 HI(g) → Ru(s) + 0.71 CH3CHCH2(g) + 3.9 C2H4(g) + 5 H2(g) + 12 I2(g) + 4.1 CH4(g)", "doubt": "For its gases to leave at 300 °C, the model's crowding has to weaken their binding: I2's by at least 3.2 eV. On a real face they may stay, or react in another way.", "route": "One closed route along that cycle's net flows, for one unit of Ru. Others run beside it, so its net reaction needn't be the balance. On balance this route takes up no HI.", "net": {"reaction": "Ru(dmpd)2(g) + 3 H2(g) → Ru(s) + 7 C2H4(g)", "electronic energy, and free energy at 200, 300 and 400 °C with each gas at 1 bar, in eV": {"rev-vdW-DF2": [2.45, -0.46, -1.09, -1.69], "r²SCAN+rVV10": [2.69, -0.22, -0.84, -1.45], "optB88-vdW": [2.26, -0.64, -1.27, -1.88], "RPBE": [0.75, -2.16, -2.79, -3.39]}, "agreement": "The functionals agree on the sign at 300 °C, where they differ by up to 1.95 eV, or 130% of its mean size.", "by_other_methods": {"about": "Enthalpy at 298 K, partly from measurement. The gases and the solid's free atoms are in each method, in Gaussians, with rev-vdW-DF2's vibrations. The atoms condense by their elements' measured enthalpies of sublimation (CRC Handbook, 2000), and a compound forms from its elements in rev-vdW-DF2. It has no spin–orbit coupling, whose lowering of a heavy atom would put deposition further downhill. No rate or simulation uses it. Against the tabulated enthalpies of 12 reductions of gaseous halides and oxides by H₂, the mean absolute error was 0.46 eV (20% of the mean size) in ωB97M-V, 0.55 (23%) in ωB97M(2) and 0.35 (15%) in CCSD(T). So ωB97M-V missed our pass mark (0.5 eV and 15%). On the 26 reactions by which the slabs' methods were checked, the mean absolute error was 0.72 eV (21% of the mean size) in ωB97M-V, 0.85 (25%) in ωB97M(2) and 0.32 (9.4%) in CCSD(T). On the 3 that burn ligands, the mean absolute error was 1.68 eV (2.7% of the mean size) in ωB97M-V, 1.68 (2.7%) in ωB97M(2) and 0.32 (2.1%) in CCSD(T) (on the 1 that gave a value). No scored case had Rh or Ir.", "enthalpy_at_25_°C_eV": {"CCSD(T)": 2.3, "ωB97M-V": 1.84, "ωB97M(2)": 2.85}}}, "doses": [{"dose": "Ru(dmpd)2", "sum": "Ru(dmpd)2(g) + 3 CHC* + 8 C* → Ru(s) + 7 CH3C(C)C* + 2 H2(g)", "steps": [{"step": "Ru(dmpd)2(g) → Ru(dmpd)2*", "rev-vdW-DF2": [-1.45, 0.0, 3.7, 3.6, 3.6], "r²SCAN+rVV10": [-1.95, 0.0, 3.7, 3.6, 3.6], "optB88-vdW": [-1.42, 0.0, 3.7, 3.6, 3.6], "RPBE": [0.96, 0.96, -10.4, -8.7, -7.5]}, {"step": "Ru(dmpd)2* → Ru(CH3C(CH)CHC(CH2)CH3)(dmpd)* + H*", "rev-vdW-DF2": [-3.03, 0.23, 12.1, 12.3, 12.5], "r²SCAN+rVV10": [-3.22, 0.25, 11.9, 12.1, 12.3], "optB88-vdW": [-2.74, 0.29, 11.5, 11.8, 12.0], "RPBE": [-1.81, 0.35, 10.8, 11.2, 11.6], "bonds_at_the_saddle": "C–H 1.54 Å", "log10_prefactor": 14.3}, {"step": "Ru(CH3C(CH)CHC(CH2)CH3)(dmpd)* → Ru(dmpd)* + CH3C(CH)CHC(CH2)CH3*", "rev-vdW-DF2": [-0.43, 0.51, 8.1, 9.1, 9.9], "r²SCAN+rVV10": [-0.57, 0.46, 8.6, 9.5, 10.2], "optB88-vdW": [-0.37, 0.45, 8.7, 9.7, 10.3], "RPBE": [-0.68, 0.3, 10.3, 11.0, 11.4], "bonds_at_the_saddle": "Ru–C 2.62 Å", "log10_prefactor": 13.6}, {"step": "Ru(dmpd)* → Ru(CH3C(CH)CHC(CH2)CH3)* + H*", "rev-vdW-DF2": [-0.36, 0.4, 10.2, 10.7, 11.1], "r²SCAN+rVV10": [-0.34, 0.42, 10.0, 10.6, 11.0], "optB88-vdW": [-0.3, 0.48, 9.3, 10.0, 10.5], "RPBE": [-0.18, 0.68, 7.2, 8.3, 9.0], "bonds_at_the_saddle": "C–H 1.57 Å", "log10_prefactor": 14.2}, {"step": "Ru(CH3C(CH)CHC(CH2)CH3)* → Ru* + CH3C(CH)CHC(CH2)CH3*", "rev-vdW-DF2": [-0.43, 0.49, 7.2, 8.1, 8.7], "r²SCAN+rVV10": [-0.49, 0.53, 6.8, 7.7, 8.4], "optB88-vdW": [-0.3, 0.52, 6.9, 7.8, 8.5], "RPBE": [-0.19, 0.71, 4.9, 6.1, 7.1], "bonds_at_the_saddle": "Ru–C 3.18 Å", "log10_prefactor": 12.4}, {"step": "CH3C(CH)CHC(CH2)CH3* → CH3C(C)CHC(CH2)CH3* + H*", "times": "2", "rev-vdW-DF2": [-0.42, 0.18, 12.1, 12.3, 12.5], "r²SCAN+rVV10": [-0.47, 0.18, 12.1, 12.4, 12.5], "optB88-vdW": [-0.4, 0.21, 11.8, 12.1, 12.3], "RPBE": [-0.41, 0.2, 11.9, 12.2, 12.4], "bonds_at_the_saddle": "C–H 1.56 Å", "log10_prefactor": 13.9}, {"step": "CH3C(C)CHC(CH2)CH3* → CH3C(C)CHC(CH)CH3* + H*", "times": "2", "rev-vdW-DF2": [-0.51, 0.31, 10.9, 11.3, 11.6], "r²SCAN+rVV10": [-0.6, 0.26, 11.5, 11.8, 12.0], "optB88-vdW": [-0.42, 0.4, 10.0, 10.6, 11.0], "RPBE": [-0.48, 0.34, 10.6, 11.1, 11.4], "bonds_at_the_saddle": "C–H 1.48 Å", "log10_prefactor": 14.0}, {"step": "CH3C(C)CHC(CH)CH3* → CH3C(C)CHC(C)CH3* + H*", "times": "2", "rev-vdW-DF2": [-0.4, 0.16, 12.3, 12.5, 12.6], "r²SCAN+rVV10": [-0.44, 0.16, 12.4, 12.6, 12.7], "optB88-vdW": [-0.39, 0.19, 12.1, 12.3, 12.5], "RPBE": [-0.4, 0.17, 12.2, 12.4, 12.6], "bonds_at_the_saddle": "C–H 1.56 Å", "log10_prefactor": 13.9}, {"step": "CH3C(C)CHC(C)CH3* → CH3C(C)CH* + CH3CC*", "times": "2", "rev-vdW-DF2": [0.49, 1.47, -1.6, 1.1, 2.9], "r²SCAN+rVV10": [0.43, 1.51, -2.0, 0.7, 2.6], "optB88-vdW": [0.57, 1.55, -2.4, 0.4, 2.4], "RPBE": [0.4, 1.47, -1.5, 1.1, 2.9], "bonds_at_the_saddle": "C–C 2.09 Å", "log10_prefactor": 14.0}, {"step": "CH3C(C)CH* → CH3C(C)C* + H*", "times": "2", "rev-vdW-DF2": [0.07, 0.63, 7.6, 8.6, 9.3], "r²SCAN+rVV10": [0.05, 0.65, 7.5, 8.5, 9.2], "optB88-vdW": [0.16, 0.71, 6.8, 7.9, 8.7], "RPBE": [0.14, 0.7, 6.9, 8.0, 8.7], "bonds_at_the_saddle": "C–H 1.66 Å", "log10_prefactor": 14.2}, {"step": "CHC* + H* → CH2C*", "times": "3", "rev-vdW-DF2": [0.1, 0.9, 3.8, 5.4, 6.6], "r²SCAN+rVV10": [0.18, 0.94, 3.3, 5.1, 6.3], "optB88-vdW": [-0.03, 0.91, 3.7, 5.4, 6.6], "RPBE": [-0.05, 0.89, 3.9, 5.6, 6.8], "bonds_at_the_saddle": "C–H 1.48 Å", "log10_prefactor": 13.4}, {"step": "CH2C* + H* → CH3C*", "times": "3", "rev-vdW-DF2": [0.1, 0.57, 6.9, 8.0, 8.8], "r²SCAN+rVV10": [0.18, 0.6, 6.6, 7.7, 8.6], "optB88-vdW": [0.01, 0.58, 6.8, 8.0, 8.7], "RPBE": [-0.08, 0.55, 7.1, 8.1, 8.9], "bonds_at_the_saddle": "C–H 1.61 Å", "log10_prefactor": 13.0}, {"step": "CH3C* + C* → CH3CC*", "times": "3", "rev-vdW-DF2": [0.33, 1.29, -0.9, 1.4, 3.1], "r²SCAN+rVV10": [0.43, 1.41, -2.2, 0.4, 2.2], "optB88-vdW": [0.35, 1.3, -1.1, 1.3, 3.0], "RPBE": [0.28, 1.24, -0.5, 1.8, 3.4], "bonds_at_the_saddle": "C–C 2.07 Å", "log10_prefactor": 12.7}, {"step": "CH3CC* + C* → CH3C(C)C*", "times": "5", "rev-vdW-DF2": [0.26, 1.08, 1.4, 3.4, 4.8], "r²SCAN+rVV10": [0.4, 1.21, -0.1, 2.2, 3.8], "optB88-vdW": [0.23, 1.06, 1.6, 3.6, 5.0], "RPBE": [0.21, 1.05, 1.6, 3.6, 5.0], "bonds_at_the_saddle": "C–C 2.05 Å", "log10_prefactor": 12.8}, {"step": "2 H* → H2*, with no saddle by assumption", "times": "2", "note": "Many starts of H2* fell apart as they relaxed on the learned potential PET-MAD, so the simulation lets it split and rejoin with no saddle, beside any path that has one. DFT didn't test that.", "reaction_energy_eV": {"rev-vdW-DF2": 0.71, "r²SCAN+rVV10": 0.77, "optB88-vdW": 0.67, "RPBE": 0.66}}, {"step": "H2* → H2(g)", "times": "2", "rev-vdW-DF2": [0.52, 0.52, 9.1, 9.9, 10.5], "r²SCAN+rVV10": [0.69, 0.69, 7.3, 8.5, 9.3], "optB88-vdW": [0.44, 0.44, 9.9, 10.6, 11.1], "RPBE": [0.28, 0.28, 11.6, 12.0, 12.3], "log10_prefactor": 14.5}, {"step": "Ru* → Ru(s)", "reaction_energy_eV": {"rev-vdW-DF2": -1.34, "r²SCAN+rVV10": -1.37, "optB88-vdW": -1.26, "RPBE": -1.24}}]}, {"dose": "H2", "sum": "7 CH3C(C)C* + 5 H2(g) → 7 C2H4(g) + 3 CHC* + 8 C*", "steps": [{"step": "CH3C(C)C* → CH3CC* + C*", "times": "7", "rev-vdW-DF2": [-0.26, 0.82, 5.0, 6.5, 7.6], "r²SCAN+rVV10": [-0.4, 0.82, 5.1, 6.6, 7.6], "optB88-vdW": [-0.23, 0.82, 5.0, 6.5, 7.6], "RPBE": [-0.21, 0.84, 4.9, 6.4, 7.5], "bonds_at_the_saddle": "C–C 2.05 Å", "log10_prefactor": 13.8}, {"step": "CH3CC* → CH3C* + C*", "times": "7", "rev-vdW-DF2": [-0.33, 0.95, 3.1, 4.8, 6.0], "r²SCAN+rVV10": [-0.43, 0.98, 2.9, 4.6, 5.9], "optB88-vdW": [-0.35, 0.95, 3.2, 4.9, 6.1], "RPBE": [-0.28, 0.96, 3.0, 4.7, 5.9], "bonds_at_the_saddle": "C–C 2.07 Å", "log10_prefactor": 13.2}, {"step": "H2(g) → H2*", "times": "5", "rev-vdW-DF2": [-0.52, 0.0, 5.8, 5.7, 5.7], "r²SCAN+rVV10": [-0.69, 0.0, 5.8, 5.7, 5.7], "optB88-vdW": [-0.44, 0.0, 5.8, 5.7, 5.7], "RPBE": [-0.28, 0.0, 5.8, 5.7, 5.7]}, {"step": "CH3C* → CH2C* + H*", "times": "7", "rev-vdW-DF2": [-0.1, 0.47, 8.3, 8.9, 9.4], "r²SCAN+rVV10": [-0.18, 0.42, 8.8, 9.3, 9.8], "optB88-vdW": [-0.01, 0.56, 7.3, 8.1, 8.7], "RPBE": [0.08, 0.64, 6.5, 7.5, 8.2], "bonds_at_the_saddle": "C–H 1.61 Å", "log10_prefactor": 13.1}, {"step": "H2* → 2 H*, with no saddle by assumption", "times": "5", "note": "Many starts of H2* fell apart as they relaxed on the learned potential PET-MAD, so the simulation lets it split and rejoin with no saddle, beside any path that has one. DFT didn't test that.", "reaction_energy_eV": {"rev-vdW-DF2": -0.71, "r²SCAN+rVV10": -0.77, "optB88-vdW": -0.67, "RPBE": -0.66}}, {"step": "CH2C* + H* → CH2CH*", "times": "7", "rev-vdW-DF2": [0.52, 0.62, 6.5, 7.7, 8.5], "r²SCAN+rVV10": [0.57, 0.66, 6.1, 7.3, 8.2], "optB88-vdW": [0.5, 0.62, 6.5, 7.7, 8.5], "RPBE": [0.49, 0.6, 6.7, 7.8, 8.6], "bonds_at_the_saddle": "C–H 1.52 Å", "log10_prefactor": 13.1}, {"step": "CH2CH* + H* → C2H4*", "times": "7", "rev-vdW-DF2": [0.31, 6.7, 7.9, 8.7], "r²SCAN+rVV10": [0.35, 0.62, 6.4, 7.6, 8.4], "optB88-vdW": [0.27, 6.7, 7.9, 8.7], "RPBE": [0.28, 0.58, 6.8, 8.0, 8.7], "bonds_at_the_saddle": "C–H 1.57 Å", "log10_prefactor": 13.1}, {"step": "C2H4* → C2H4(g)", "times": "7", "rev-vdW-DF2": [1.45, 1.45, 1.4, 4.1, 6.0], "r²SCAN+rVV10": [1.72, 1.72, -1.5, 1.7, 3.9], "optB88-vdW": [1.28, 1.28, 3.3, 5.6, 7.3], "RPBE": [0.53, 0.53, 11.2, 12.2, 12.9], "log10_prefactor": 16.9}, {"step": "C* + H* → CH*", "times": "3", "rev-vdW-DF2": [-0.05, 0.79, 4.9, 6.4, 7.5], "r²SCAN+rVV10": [0.04, 0.86, 4.2, 5.8, 7.0], "optB88-vdW": [-0.11, 0.79, 5.0, 6.4, 7.5], "RPBE": [-0.12, 0.78, 5.1, 6.6, 7.6], "bonds_at_the_saddle": "C–H 1.62 Å", "log10_prefactor": 13.4}, {"step": "CH* + C* → CHC*", "times": "3", "rev-vdW-DF2": [0.3, 1.35, -1.4, 1.1, 2.9], "r²SCAN+rVV10": [0.41, 1.48, -2.8, 0.0, 1.9], "optB88-vdW": [0.32, 1.36, -1.5, 1.1, 2.8], "RPBE": [0.26, 1.31, -0.9, 1.5, 3.2], "bonds_at_the_saddle": "C–C 2.12 Å", "log10_prefactor": 13.0}]}]}, "competing_reactions": {"fastest_steps_of_each_reactant_and_ligand": {"Ru(dmpd)2*": [{"step": "Ru(dmpd)2* → Ru(CH3C(CH)CHC(CH2)CH3)(dmpd)* + H*", "values": "as above"}, {"step": "Ru(dmpd)2* → Ru(dmpd)* + dmpd*", "note": "Its top isn't a converged saddle, but is held where a learned potential's was.", "rev-vdW-DF2": [-3.02, 0.3, 9.8, 10.3, 10.5], "r²SCAN+rVV10": [-3.33, 0.32, 9.7, 10.1, 10.4], "optB88-vdW": [-2.71, 0.31, 9.7, 10.1, 10.4], "RPBE": [-2.06, 0.36, 9.2, 9.7, 10.1], "log10_prefactor": 12.9}, {"step": "Ru(dmpd)2* + H* → Ru(dmpd)* + Hdmpd*", "note": "Its top isn't a converged saddle, but is held where a learned potential's was.", "rev-vdW-DF2": [-2.46, 6.2, 7.2, 7.9], "r²SCAN+rVV10": [-2.69, 0.62, 5.9, 6.9, 7.7], "optB88-vdW": [-2.31, 0.61, 6.0, 7.1, 7.8], "RPBE": [-1.69, 0.66, 5.4, 6.6, 7.4], "log10_prefactor": 12.4}, {"step": "Ru(dmpd)2* → Ru(dmpd)2(g)", "rev-vdW-DF2": [1.45, 1.45, 1.4, 4.2, 6.2], "r²SCAN+rVV10": [1.95, 1.95, -3.9, -0.2, 2.4], "optB88-vdW": [1.42, 1.42, 1.8, 4.5, 6.4], "RPBE": [-0.96, 0.0, 13.0, 13.1, 13.1], "log10_prefactor": 17.0}], "HI*": [{"step": "HI* → H* + I*", "note": "Its top isn't a converged saddle, but is held where a learned potential's was.", "rev-vdW-DF2": [-2.42, 0.0, 12.5, 12.5, 12.5], "r²SCAN+rVV10": [-2.64, 0.0, 12.5, 12.5, 12.5], "optB88-vdW": [-2.32, 0.0, 12.4, 12.4, 12.4], "RPBE": [-2.24, 0.02, 12.3, 12.3, 12.3], "log10_prefactor": 12.5}, {"step": "HI* → HI(g)", "rev-vdW-DF2": [0.78, 0.78, 6.7, 8.0, 8.9], "r²SCAN+rVV10": [0.9, 0.9, 5.5, 7.0, 8.1], "optB88-vdW": [0.77, 0.77, 6.8, 8.1, 9.0], "RPBE": [0.17, 0.17, 13.0, 13.1, 13.1], "log10_prefactor": 14.9}], "H2*": [{"step": "H2* → 2 H*", "rev-vdW-DF2": [-0.71, 0.04, 13.0, 13.1, 13.1], "r²SCAN+rVV10": [-0.77, 0.02, 13.0, 13.1, 13.1], "optB88-vdW": [-0.67, 0.05, 13.0, 13.1, 13.1], "RPBE": [-0.66, 0.04, 13.0, 13.1, 13.1], "bonds_at_the_saddle": "H–H 1.18 Å", "log10_prefactor": 13.4}, {"step": "H2* → H2(g)", "values": "as above"}], "dmpd*": [{"step": "dmpd* → CH3C(CH)CHC(CH2)CH3* + H*", "rev-vdW-DF2": [-0.44, 0.32, 10.8, 11.2, 11.5], "r²SCAN+rVV10": [-0.46, 0.3, 11.1, 11.5, 11.7], "optB88-vdW": [-0.41, 0.39, 10.1, 10.6, 11.0], "RPBE": [-0.43, 0.35, 10.5, 11.0, 11.3], "bonds_at_the_saddle": "C–H 1.56 Å", "log10_prefactor": 14.1}]}, "the_precursor_alone": {"about": "One dose and purge of the precursor on the clean face at 400 °C, in rev-vdW-DF2's simulation.", "gases_given_off_less_taken_up_per_nm2": {"H2(g)": 9.4, "Ru(dmpd)2(g)": -1.1, "C2H2(g)": 0.33}, "left_on_each_nm2": {"C2*": 4.6, "CH3C(C)C*": 0.98, "CHC*": 0.29, "CH*": 0.24}, "one_of_its_routes": "Ru(dmpd)2(g) → Ru(s) + 2 CH3C(C)C* + 8 H2(g) + 3 C2*", "steps": [{"step": "Ru(dmpd)2(g) → Ru(dmpd)2*", "values": "as above"}, {"step": "Ru(dmpd)2* → Ru(CH3C(CH)CHC(CH2)CH3)(dmpd)* + H*", "values": "as above"}, {"step": "Ru(CH3C(CH)CHC(CH2)CH3)(dmpd)* → Ru(dmpd)* + CH3C(CH)CHC(CH2)CH3*", "values": "as above"}, {"step": "Ru(dmpd)* → Ru(CH3C(CH)CHC(CH2)CH3)* + H*", "values": "as above"}, {"step": "Ru(CH3C(CH)CHC(CH2)CH3)* → Ru* + CH3C(CH)CHC(CH2)CH3*", "values": "as above"}, {"step": "CH3C(CH)CHC(CH2)CH3* → CH3C(C)CHC(CH2)CH3* + H*", "times": "2", "values": "as above"}, {"step": "CH3C(C)CHC(CH2)CH3* → CH3C(C)CHC(CH)CH3* + H*", "times": "2", "values": "as above"}, {"step": "CH3C(C)CHC(CH)CH3* → CH3C(C)CHC(C)CH3* + H*", "times": "2", "values": "as above"}, {"step": "CH3C(C)CHC(C)CH3* → CH3C(C)CH* + CH3CC*", "times": "2", "values": "as above"}, {"step": "CH3C(C)CH* → CH3C(C)C* + H*", "times": "2", "values": "as above"}, {"step": "CH3CC* → CH3C* + C*", "times": "2", "values": "as above"}, {"step": "CH3C* → CH2C* + H*", "times": "2", "values": "as above"}, {"step": "CH2C* → CHC* + H*", "times": "2", "rev-vdW-DF2": [-0.1, 0.81, 6.2, 7.5, 8.4], "r²SCAN+rVV10": [-0.18, 0.77, 6.6, 7.8, 8.7], "optB88-vdW": [0.03, 0.94, 4.8, 6.3, 7.4], "RPBE": [0.05, 0.93, 4.9, 6.4, 7.4], "bonds_at_the_saddle": "C–H 1.48 Å", "log10_prefactor": 14.6}, {"step": "Ru* → Ru(s)", "values": "as above"}, {"step": "CHC* → C2* + H*", "times": "3", "rev-vdW-DF2": [0.48, 1.31, 0.7, 2.9, 4.5], "r²SCAN+rVV10": [0.42, 1.31, 0.7, 2.9, 4.5], "optB88-vdW": [0.52, 1.35, 0.3, 2.6, 4.2], "RPBE": [0.55, 1.37, 0.0, 2.4, 4.0], "bonds_at_the_saddle": "C–H 1.60 Å", "log10_prefactor": 14.4}, {"step": "C* + H* → CH*", "values": "as above"}, {"step": "CH* + C* → CHC*", "values": "as above"}, {"step": "2 H* → H2*, with no saddle by assumption", "times": "8", "values": "as above"}, {"step": "H2* → H2(g)", "times": "8", "values": "as above"}]}, "by_thermodynamics": {"about": "Each reactant's most favourable overall reaction by itself or with the film, whatever its rate, among the calculated solids and this network's gases, by rev-vdW-DF2's free energy at 300 °C.", "Ru(dmpd)2": {"reaction": "Ru(dmpd)2(g) → Ru(s) + 17/2 C(s) + 11/2 CH4(g)", "electronic energy, and free energy at 200, 300 and 400 °C with each gas at 1 bar, in eV": {"rev-vdW-DF2": [-5.66, -8.75, -9.32, -9.88], "r²SCAN+rVV10": [-5.77, -8.85, -9.43, -9.98], "optB88-vdW": [-5.76, -8.85, -9.42, -9.97], "RPBE": [-5.35, -8.43, -9.01, -9.56]}, "agreement": "The functionals agree on the sign at 300 °C, where they differ by up to 0.42 eV, or 5% of its mean size."}, "HI": "none", "H2": "none"}, "decomposition_in_the_gas": {"method": "Single points in Gaussian bases in our DFT code, on PBE0-D3(BJ) structures, for the single steps that a search with the learned potential OrbMol-v2 found likeliest. Saddles have transition-state theory's rates, and bonds that break without one a ceiling, from rejoining at every collision. The rates are for 10 Pa of the vapour in 100 Pa of N2, and are forward ones alone, so less is lost where the products rejoin. Surfaces, chains and routes of several steps aren't counted, and can be far faster. Against 5 measured rates of silanes' and aluminium alkyls' eliminations at high pressure, the rates were off by a mean factor of 18.1 in ωB97M-V, 19.8 in PBE0-D3(BJ) and 86.0 in r²SCAN-D4. As free-energy barriers, in ωB97M-V, 8 differences between them of over 0.2 eV (0.68 on average) were 29% off, and 100% had the right sign. So ωB97M-V missed our pass mark (tenfold, with differences under 50% off and 85% right in sign). No transition metal's rate was checked, nor the slowing at low pressure. These rates aren't in the simulation.", "Ru(dmpd)2": {"fastest_at_400_°C": "Ru(dmpd)2 → Ru(CH3C(CH2)CHC(CH2)CH2) + Hdmpd", "log10 of a ceiling on the calculated channels' forward rate per second at 200, 300 and 400 °C": {"ωB97M-V": [-21.6, -14.0, -8.7], "PBE0-D3(BJ)": [-21.3, -13.8, -8.5], "r²SCAN-D4": [-21.9, -14.2, -8.9], "ωB97M(2)": [-26.0, -18.2, -12.5], "CCSD(T)": [-24.2, -16.2, -10.5]}}, "HI": {"fastest_at_400_°C": "HI → H + I", "log10 of a ceiling on the calculated channels' forward rate per second at 200, 300 and 400 °C": {"ωB97M-V": [-24.1, -18.8, -15.0], "PBE0-D3(BJ)": [-24.3, -18.9, -15.1], "r²SCAN-D4": [-24.6, -19.2, -15.3], "ωB97M(2)": [-24.9, -19.4, -15.6], "CCSD(T)": [-25.1, -19.6, -15.7]}}, "H2": {"fastest_at_400_°C": "H2 → 2 H", "log10 of a ceiling on the calculated channels' forward rate per second at 200, 300 and 400 °C": {"ωB97M-V": [-39.8, -31.6, -25.8], "PBE0-D3(BJ)": [-38.0, -30.1, -24.5], "r²SCAN-D4": [-39.4, -31.3, -25.6], "ωB97M(2)": [-39.8, -31.6, -25.8], "CCSD(T)": [-40.2, -31.9, -26.1]}}}}, "simulated_growth": {"about": "Simulated every 25 °C. Growth is the metal's atoms a nm² in the last cycle, and counts from 0.15. It's unlimited, as in chemical vapour deposition, if it's over 30 or if a dose of the precursor by itself still deposits over a quarter as much after 200 to 1,900 s of it, on the shared steps, which lack any traps or routes that this cycle's add. That deposit may then still be changing, by tenfold or more. What one reactant deposits otherwise is named at about that share, and etching is a net loss of the metal. Such rates assume an endless supply of gas. Self-limited growth needn't be saturated, since the cycle may clear the residues that stop a reactant by itself. A window is where growth is self-limited, the metal's share of the deposit is within 9 at.% of the film's, the precursor doesn't go on depositing with its residues, and no foreign solid is named. One is named only if it's favoured at the end of every dose (in unlimited growth, of the precursor's), among the elements and the incomplete set of compounds, nearly all binary, that were calculated. The face also has to hold over one atom a nm² of each of its foreign elements, even if only in whole ligands, so a solid may be favoured within a window too. Of several, the one that gains most for each of its atoms is named, though another may be more stable. All four functionals put every checked deposition from a halide, a carbonyl or RuO4 too far uphill, by about half of its enthalpy's mean size, so a lack of growth, or etching, may be false even where they agree.", "doubt": "The precursor's carbon has no sink in the model's main runs, so any that stays shuts the face, and limits the growth by assumption. A lack of deposition by the precursor alone, or a window's upper end, is therefore no sign that it's stable. In the other limit, if its carbon can also become graphite with no barrier, which may be too easy, the precursor alone first goes on depositing at 200 °C in rev-vdW-DF2. Only bare C atoms and chains become graphite, so any other fragments can jam the face, and delay that by over 100 K.", "rev-vdW-DF2": {"outcomes": {"50 °C": "no growth of Ru", "75 to 175 °C": "no growth of Ru, with solid C favoured", "200 to 650 °C": "self-limited growth, with solid C favoured"}, "°C": [100, 150, 200, 250, 300, 350, 400], "Ru in a cycle": [0.059, 0.032, 0.23, 0.37, 0.51, 0.63, 0.65], "Ru from the precursor alone, with no sink for its carbon": [0, 0, 0, 0, 0, 0, 0], "Ru from the precursor alone, if its residues can form solids, and its carbon graphite, with no barrier": [0, 0, 1.3, 1.7, 190, 1700, 8800], "C left in broken ligands by its first dose": [18, 18, 17, 17, 17, 16, 14], "at_175_°C_where_the_cycles_give_no_growth": {"left_on_each_nm2": {"I*": 6.9, "CH*": 3.9, "CH3C(C)C*": 2.4, "CHC*": 0.38}, "most_limiting_step": "CH3CC* + C* → CH3C(C)C*, in the dose and purge of Ru(dmpd)2. Its barrier on the bare face is 1.08 eV. Made ten times faster both ways, it raises the growth a few cycles later from 0.11 to 0.19, the most of 20 tried that pile up no residue. Over the last 20 of 200 more cycles the mean growth is 0.19 with that haste, and 0.11 without."}}, "r²SCAN+rVV10": {"outcomes": {"50 to 75 °C": "no growth of Ru", "100 to 200 °C": "no growth of Ru, with solid C favoured", "225 to 275 °C": "self-limited growth, with solid C favoured", "300 to 650 °C": "self-limited growth"}, "°C": [100, 150, 200, 250, 300, 350, 400], "Ru in a cycle": [0.058, 0.022, 0.096, 0.54, 0.95, 1.0, 0.97], "Ru from the precursor alone, with no sink for its carbon": [0, 0, 0, 0, 0, 0, 0], "Ru from the precursor alone, if its residues can form solids, and its carbon graphite, with no barrier": [0, 0, 0, 1.4, 1.8, 120, 2100], "C left in broken ligands by its first dose": [18, 18, 17, 17, 17, 17, 16], "at_200_°C_where_the_cycles_give_no_growth": {"left_on_each_nm2": {"I*": 6.9, "CH*": 2.3, "CH3C(C)C*": 2.2, "H*": 1.7}, "most_limiting_step": "CH3* + H* → CH4*, in the dose and purge of H2. Its barrier on the bare face is 1.28 eV. Made ten times faster both ways, it raises the growth a few cycles later from 0.096 to 0.68, the most of 17 tried that pile up no residue. Over the last 20 of 200 more cycles the mean growth is 0.76 with that haste, and 0.096 without."}}, "optB88-vdW": {"outcomes": {"50 °C": "no growth of Ru", "75 to 150 °C": "no growth of Ru, with solid C favoured", "175 to 650 °C": "self-limited growth, with solid C favoured"}, "°C": [100, 150, 200, 250, 300, 350, 400], "Ru in a cycle": [0.011, 0.059, 0.29, 0.48, 0.72, 0.8, 0.73], "Ru from the precursor alone, with no sink for its carbon": [0, 0, 0, 0, 0, 0, 0], "Ru from the precursor alone, if its residues can form solids, and its carbon graphite, with no barrier": [0, 0, 1.1, 6.4, 69, 420, 2000], "C left in broken ligands by its first dose": [18, 18, 17, 17, 17, 15, 13], "at_150_°C_where_the_cycles_give_no_growth": {"left_on_each_nm2": {"I*": 6.9, "CH3C(C)C*": 3.2, "CH*": 1.3, "CH3CC*": 0.29}, "most_limiting_step": "CH3CC* + C* → CH3C(C)C*, in the dose and purge of Ru(dmpd)2. Its barrier on the bare face is 1.06 eV. Made ten times faster both ways, it raises the growth a few cycles later from 0.059 to 0.14, the most of 20 tried that pile up no residue. Over the last 20 of 200 more cycles the mean growth is 0.13 with that haste, and 0.059 without."}}, "RPBE": {"outcomes": {"50 to 650 °C": "no growth of Ru"}, "°C": [100, 150, 200, 250, 300, 350, 400], "Ru in a cycle": [0, 0, 0, 0, 0, 0, 0], "Ru from the precursor alone, with no sink for its carbon": [0, 0, 0, 0, 0, 0, 0], "Ru from the precursor alone, if its residues can form solids, and its carbon graphite, with no barrier": [0, 0, 0, 0, 0, 0, 0], "C left in broken ligands by its first dose": [0, 0, 0, 0, 0, 0, 0], "at_400_°C_where_the_cycles_give_no_growth": {"left_on_each_nm2": {"I*": 4.4}, "most_limiting_step": "Ru(dmpd)2* → Ru(CH3C(CH)CHC(CH2)CH3)(dmpd)* + H*, in the dose and purge of Ru(dmpd)2. Its barrier on the bare face is 0.35 eV. Made ten times faster both ways, it raises the growth a few cycles later from 2.7e-08 to 2.2e-07, the most of 25 tried that pile up no residue. Over the last 20 of 200 more cycles the mean growth is 2.2e-07 with that haste, and 2.7e-08 without."}}, "rev-vdW-DF2, if every adsorbate crowds every other": {"50 °C": "no growth of Ru", "75 to 225 °C": "no growth of Ru, with solid C favoured", "250 to 500 °C": "no growth of Ru", "525 to 650 °C": "self-limited growth"}, "rev-vdW-DF2, if a metal atom can join or leave the film with one halogen, as at a kink": {"50 °C": "no growth of Ru", "75 to 175 °C": "no growth of Ru, with solid C favoured", "200 to 650 °C": "self-limited growth, with solid C favoured"}}, "one_simulated_cycle": {"about": "Cycle 4 of rev-vdW-DF2's simulation at 300 °C, on each nm². Only the largest amounts are given.", "doses": [{"dose": "Ru(dmpd)2", "gases_given_off_less_taken_up": {"H2(g)": 2.2, "Ru(dmpd)2(g)": -0.51}, "left_after_its_purge": {"I*": 6.9, "CH3C(C)C*": 2.2, "CH*": 1.5, "C2*": 1.3, "CHC*": 1.1}}, {"dose": "HI", "gases_given_off_less_taken_up": {"HI(g)": -12, "I2(g)": 6.2, "H2(g)": 6.1, "I(g)": 0.0088}, "left_after_its_purge": {"I*": 6.9, "CH3C(C)C*": 2.4, "CH*": 1.3, "C2*": 1.1, "CHC*": 1.0}}, {"dose": "H2", "gases_given_off_less_taken_up": {"H2(g)": -5.7, "CH4(g)": 2.1, "C2H4(g)": 2.0, "CH3CHCH2(g)": 0.36}, "left_after_its_purge": {"I*": 6.9, "C2*": 1.5, "CHC*": 1.4, "C*": 1.1, "CH*": 0.96}}]}, "simulated_window_up_to_400_°C": {"rev-vdW-DF2": "none", "r²SCAN+rVV10": "300 to 400 °C", "optB88-vdW": "none", "RPBE": "none", "agreement": "The functionals disagree on whether there is one.", "rev-vdW-DF2, if every adsorbate crowds every other": "none", "rev-vdW-DF2, if a metal atom can join or leave the film with one halogen, as at a kink": "none", "what the precursor's own deposition leaves of each window if its carbon can also become graphite with no barrier": {"r²SCAN+rVV10": "none"}, "self-limited growth, without the window's other conditions": {"rev-vdW-DF2": "200 to 400 °C", "r²SCAN+rVV10": "225 to 400 °C", "optB88-vdW": "175 to 400 °C", "RPBE": "none"}}}